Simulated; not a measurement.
{"formula": "Tl2ZnMnF6", "space_group": "Fm-3m", "property": "relaxed structure and formation energy", "method": {"name": "r²SCAN+U (U = 1.7 eV on Mn)", "program": "our DFT code", "known_error": "On oxides and halides with a U in our tests, it missed measured formation enthalpies by 0.03 eV per atom and volumes by 1% on average. Its competing phases and elements may have used any of our builds. Put on one zero, their energies agreed within 0.13 meV per atom in nine of ten, but about one magnetic run in fifty ended in another state."}, "notes": ["A learned potential took the relaxation's first steps, and DFT finished it. No distortion of lower symmetry was looked for, except any that an order of spins or orbitals brings, so the crystal may be unstable against one.", "The values with spin–orbit coupling rest on a further run, with no atom moved and the spins started along c. All the others leave it out. In our tests on six compounds, our DFT code and VASP differed by 0.01 eV per atom on average in the coupling's effect on the formation energy.", "The hull is built from a list of measured and predicted phases of these elements, in the same method. Most of those were relaxed by a learned potential and then loosely by DFT, which in a few left the potential's cell as it was.", "The energies of the metals with a U, and of O₂, F₂ and Cl₂, each have a shift that is fitted to measured formation enthalpies.", "In our tests on fluorides of Cr and Co, the method favoured the metal's higher valence by about 0.2 eV per metal atom, which bears on the energy above the hull.", "The formation energy is relative to hcp Tl, hcp Zn, Mn's fitted energy and F₂'s fitted energy.", "Our list of phases has no other structure of this formula, so none was compared.", "Its gap is called direct or indirect in the zone of the magnetic cell, which is twice as large as the crystal's primitive cell and folds its bands.", "In our tests on five chlorides and bromides, the gap in r²SCAN with a U was up to 1.5 eV too narrow. We have tested no fluoride, whose gap may be several eV too narrow.", "With spin–orbit coupling a gap in r²SCAN+U is usually too narrow, so it needn't be nearer the real one than the gap without.", "r²SCAN+U can choose the wrong magnetic order, or give one to a crystal that really has none."], "structure": {"cell": {"a": 8.362}, "sites": [["Tl", "8c", 0.25, 0.25, 0.25], ["Zn", "4a", 0, 0, 0], ["Mn", "4b", 0.5, 0.5, 0.5], ["F", "24e", 0.2451, 0, 0]], "relaxed_in": "r²SCAN+U (U = 1.7 eV on Mn)", "before_relaxation": {"source": "a calculated one from the Alexandria database", "space_group": "Fm-3m", "cell": {"a": 8.507}, "sites": [["Tl", "8c", 0.25, 0.25, 0.25], ["Zn", "4a", 0, 0, 0], ["Mn", "4b", 0.5, 0.5, 0.5], ["F", "24e", 0.2459, 0, 0]]}}, "values": {"formation_energy_eV_per_atom": -2.473, "energy_above_hull_meV_per_atom": 0, "band_gap_eV": 3.29, "gap_is_direct": false, "least_direct_gap_eV": 3.39, "density_g_per_cm3": 7.3, "volume_Å3_per_atom": 14.62, "magnetic_order": "antiferromagnetic", "kind_of_order_is_decided_in_this_method": true, "net_moment_μB_per_formula_unit": 0.0, "formation_energy_with_spin_orbit_eV_per_atom": -2.433, "band_gap_with_spin_orbit_eV": 3.11, "dimensions_of_bonding": 3, "is_polar": false, "nearest_neighbours_Å": {"Zn–F": 2.05, "Mn–F": 2.13, "Tl–F": 2.96}, "neighbours": {"Tl": "12 F at 2.96 Å [TlF₁₂ cuboctahedron]", "Zn": "6 F at 2.05 Å [ZnF₆ octahedron]", "Mn": "6 F at 2.13 Å [MnF₆ octahedron]", "F": "1 Zn at 2.05 Å, 1 Mn at 2.13 Å (Zn–F–Mn 180°) and 4 Tl at 2.96 Å"}, "shortest_distances_of_other_pairs_Å": {"Tl–Zn": 3.62, "Tl–Mn": 3.62}, "lowest_mixture_of_other_formulas": [{"formula": "TlMnF3", "space_group": "Pm-3m", "share_of_atoms": 0.5, "formation_energy_eV_per_atom": -2.581, "structure_is_from": "the Materials Project"}, {"formula": "TlZnF3", "space_group": "Pm-3m", "share_of_atoms": 0.5, "formation_energy_eV_per_atom": -2.36, "structure_is_from": "the Materials Project"}], "energy_above_that_mixture_meV_per_atom": -3}, "notes_on_the_results": {"notes": ["Through its 12 F, Tl shares faces with 6 Tl, 4 Zn and 4 Mn, and corners with 12 Tl. Through its 6 F, Zn shares faces with 8 Tl, and corners with 6 Mn. Through its 6 F, Mn shares faces with 8 Tl, and corners with 6 Zn.", "Occupations of the d shells' natural orbitals, out of 1 for each spin, with U = 1.7 eV on Mn: Mn, majority 1.00 × 3, 0.99 × 2 and minority 0.07 × 2, 0.02 × 3."]}, "run_times": {"relaxation_and_ground_state": ["The learned potential PET-OMat, first guess at the structure, which DFT may not use (10 atoms): 14 s on 4 vCPUs (AMD EPYC).", "Our DFT code, r²SCAN+U single point, 4 runs (spin-polarised): from 7 s (10 atoms, 4×4×4 k-mesh, light settings) to 12 s (20 atoms, 32 k-points, light settings) on 4 vCPUs (Intel Xeon), summing to 42 s.", "Our DFT code, r²SCAN+U relaxation (10 atoms, 4×4×4 k-mesh, spin-polarised, 5 steps): 15 s on 4 vCPUs (Intel Xeon).", "Our DFT code, r²SCAN+U relaxation, 3 runs (spin-polarised, 2 steps): from 6 s (10 atoms, 7×7×7 k-mesh) to 27 s (20 atoms, 216 k-points) on 16 vCPUs (Intel Xeon), summing to 47 s.", "Our DFT code, r²SCAN+U single point with band energies, 2 runs (20 atoms, 216 k-points, spin-polarised): 39 s (bands at 65 k-points) and 40 s (bands at 36 k-points) on 16 vCPUs (Intel Xeon).", "Our DFT code, r²SCAN+U single point with band energies (20 atoms, 36 k-points, bands at 11 k-points, spin-polarised): 42 s on 4 vCPUs (Intel Xeon).", "Our DFT code, r²SCAN+U+SOC single point with band energies, 2 runs (20 atoms, 36 k-points): 19 s (bands at 11 k-points) and 45 s (with a search for the band edges over many further k-points) on 16 vCPUs (Intel Xeon).", "Together these used 58 vCPU-minutes."]}}